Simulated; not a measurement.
{"property": "formation energy and charge levels of a defect in a 2D semiconductor or insulator", "host": "monolayer GaS (GaSe type)", "formula": "GaS", "defect": "Sn on a site of Ga", "symbol": "Sn_Ga", "series": ["Atoms on a site of Ga, in monolayer GaS, with what is put in changing", "Monolayers with Sn on the site of a cation, with the host changing"], "method": "Plane-wave PAW DFT in our DFT code, on a free-standing monolayer that repeats only in its plane, with no symmetry and no vibrations. r²SCAN+rVV10 made 58 rough relaxations in a cell of 48 sites at one k-point, from different sites, remade bonds, random moves and net spins, and from the lowest neutral shapes among 120 relaxations in the learned potential PET-MAD and in another. r²SCAN+rVV10 relaxed the lowest few at each charge in the main cell of 144 sites at Γ, and HSE06, which has no dispersion here, relaxed the lowest few of those, and each charge's shape at the next. r²SCAN+rVV10 also tried HSE06's lowest. rev-vdW-DF2 relaxed only r²SCAN+rVV10's lowest, or failing that HSE06's. Each of these three functionals has its own lattice, which is held. Forces were brought under 0.025 eV/Å. The charges from −2 to +2 were tried. The screened hybrid is a single point on HSE06's structure. It is r²SCAN with a share of exact exchange that follows the sheet's calculated screening, from 15% at short range to 100% at long range. Spin–orbit coupling is only in the values that name it, which are single points with any moment along the normal. Each listed charge's lowest state in the main cell was tested by our DFT code's search for lower electronic states. A charged cell is corrected to a lone defect by our own form of the dielectric-slab correction (after Komsa and others, Phys. Rev. X 4, 031044), with r²SCAN+rVV10's static polarisabilities and the far atoms' potentials.", "lab_check_and_known_error": "This kind missed its lab check for levels, sites and ionisation energies, and passed it for the type of doping. The levels were measured by tunnelling in Mo and W dichalcogenides on substrates, while these sheets are free, and are themselves uncertain by 0.1 to 0.35 eV. With spin–orbit shifts added, HSE06's one-electron levels missed 21 measured depths by 0.30 eV on average (14% of the gap, against a mark of 10%), mostly by being shallower, and ordered 87% of clearly different pairs rightly. Its charge transition levels missed 12 by 0.29 eV (15%), the screened hybrid's by 0.27 (14%), and both ordered only 55% rightly. HSE06 had the measured type of doping in 24 of 26 cases, and the site, shape or spin in 10 of 14, some of them measured on thicker crystals, and two hosts' ionisation energies missed by 3% on average. Before doubtful measurements were set aside those were 25 of 29, 10 of 15 and, for three hosts, 6%. No formation energy was checked against a measurement. In r²SCAN+rVV10, and mostly in Mo and W dichalcogenides, a cell about twice as large moved formation energies and levels by 0.02 eV on average (under 1% of the mean energy or gap), though a shallow carrier's can move by 0.2. In that functional VASP repeated 49 formation energies to 0.02 eV on average (0.7% of their mean size), and 99 levels to under 0.01 eV (0.3% of the gap). In 59 cases from across this kind, a search with three times the starts found an HSE06 state that was over 0.1 eV lower (4% of a typical gap) at 10 of 195 charges, by up to 0.85 eV, though at none in a Mo or W dichalcogenide.", "definitions": "A defect counts as named while its guests stay near their sites and no other atom leaves its own by most of a bond. Other defects of the same atoms, such as swaps, weren't searched in full. Charge transition levels are thermodynamic, between the lowest shapes and spins found at each charge, and include the weakly screened energy of charging a sheet in vacuum. Of the band gaps, only the screened hybrid's and G₀W₀'s have that energy too, so a level just beyond another method's edge (a negative depth) can be inside a free sheet's gap. The screened hybrid's depths can be a few tenths of an eV too large, as its gap is mostly wider than G₀W₀'s and lacks spin–orbit coupling. A substrate or a dielectric would narrow the gap, and make donors and acceptors shallower. A carrier spreads over the cell if its mean weight on the outer half of the atoms is over 60% of that on all. A charge that is only such a carrier isn't counted, and a method that doesn't hold a charge has no value for its levels. A defect that is positive at mid-gap acts as a donor, and one that is negative as an acceptor, while a neutral one may still be a deep trap. There two charges are given where a level lies within 0.1 eV, and a neutral defect's spread carrier counts as given up. The screening length is 2π times the in-plane polarisability. One-electron levels are Kohn–Sham eigenvalues above that method's valence band, aligned by the far atoms with no charge correction. They're among the ten bands on either side of the last filled one, less those that spread over the cell. Without spin or spin–orbit coupling each holds two electrons. HSE06's solid reservoirs have r²SCAN+rVV10's cells, which are scaled to its own minimum unless they hold layers, chains or molecules. In a limit that is rich in one of the host's elements, the monolayer sets the other's, and no further compound is considered. A method in which the monolayer is unstable against its elements has no such limits. Heights count from the bent sheet, and nearest atoms are in Å from the defect's middle, with z along the normal. Moments are Hirshfeld's. A small v is a vacancy.", "notes": ["Sn_Ga(-1) is counted, in r²SCAN+rVV10 and the runs that start from it, with another shape. There: One Sn lies 0.15 Å inwards and 0.52 Å sideways from a site of Ga, with 3 S at 2.62, 2.64 and 2.68 Å and 1 Ga at 2.66 Å. The sheet bends by 0.2 Å across the cell.", "At the charge +2, r²SCAN+rVV10 didn't hold a further hole at the defect.", "In r²SCAN+rVV10 the level to the charge -2 lies well inside the conduction band, and isn't listed."], "host_values": {"lattice_constants_Å": {"HSE06": [3.598], "r²SCAN+rVV10": [3.577], "rev-vdW-DF2": [3.61]}, "bonds_in_HSE06_Å": {"Ga–S": [2.33], "Ga–Ga": [2.46]}, "band_gap_eV": {"HSE06": 3.24, "screened hybrid": 4.29, "r²SCAN+rVV10": 2.81, "rev-vdW-DF2": 2.43, "r²SCAN+rVV10 with spin–orbit coupling": 2.8, "G₀W₀ from r²SCAN, on HSE06's structure": 4.25}, "valence_band_from_the_vacuum_eV": {"HSE06": -6.78, "screened hybrid": -7.34, "r²SCAN+rVV10": -6.49, "rev-vdW-DF2": -6.45, "r²SCAN+rVV10 with spin–orbit coupling": -6.49}, "static_screening_length_in_r²SCAN+rVV10_Å": 32.8, "carriers_trapped_by_the_perfect_sheet": {"about": "In the same cells and methods, the sheet with no defect was searched for a pair of holes or of electrons that traps itself, from joined atoms and broken bonds, and in HSE06 for a single carrier, from a few distortions. A positive depth means that they are lower trapped than in the band, and a negative one that the state is metastable. No barrier to trapping was calculated, and none of this was checked against a measurement.", "states": [{"carriers": "two electrons", "structure_in_HSE06": "Of the host's atoms, these have drawn together: Ga–Ga from 4.36 to 2.71 Å. Of the host's atoms, these have drawn apart: Ga–S from 2.33 to 3.26 Å and Ga–S from 2.33 to 3.27 Å.", "transition": "(0/-2)", "below_the_conduction_band_eV": {"HSE06": -0.64, "screened hybrid": -0.13, "r²SCAN+rVV10": -0.77}}, {"carriers": "a hole", "structure_in_HSE06": "No bond is made or broken. The largest moment is 0.12 μB, on Ga.", "transition": "(+1/0)", "above_the_valence_band_eV": {"HSE06": -0.27, "screened hybrid": 0.25}}, {"carriers": "two holes", "structure_in_HSE06": "Of the host's atoms, these have drawn apart: Ga–Ga from 2.46 to 4.32 Å.", "transition": "(+2/0)", "above_the_valence_band_eV": {"HSE06": -0.43, "screened hybrid": 0.01, "r²SCAN+rVV10": -0.83}}]}, "formation_energy_eV_per_formula_unit": {"HSE06": -1.55, "r²SCAN+rVV10": -1.46, "rev-vdW-DF2": -1.28}}, "formation_energy_when_neutral_eV": {"from α-Sn and solid Ga (Cmce)": {"HSE06": 2.16, "r²SCAN+rVV10": 2.06, "rev-vdW-DF2": 1.82}, "on the two limits": "They are lower bounds, since a guest's own compounds with the host's elements may form first, which can raise them by several eV.", "Ga-rich, with Sn from α-Sn": {"HSE06": 2.16, "r²SCAN+rVV10": 2.06, "rev-vdW-DF2": 1.82}, "S-rich, with Sn from α-Sn": {"HSE06": 0.61, "r²SCAN+rVV10": 0.59, "rev-vdW-DF2": 0.54}}, "charge_with_the_Fermi_level_at_mid_gap": {"HSE06": "+1", "screened hybrid": "+1", "r²SCAN+rVV10": "+1", "rev-vdW-DF2": "+1"}, "charges_stable_within_the_gap": {"HSE06": [1, 0, -1], "screened hybrid": [1, 0, -1]}, "charge_transition_levels": [{"transition": "(+1/0)", "from_the_vacuum_eV": {"HSE06": -4.67, "screened hybrid": -4.72, "r²SCAN+rVV10": -4.75, "rev-vdW-DF2": -4.96, "r²SCAN+rVV10 with spin–orbit coupling": -4.75}, "above_the_valence_band_eV": {"HSE06": 2.1, "screened hybrid": 2.61, "r²SCAN+rVV10": 1.75, "rev-vdW-DF2": 1.49, "r²SCAN+rVV10 with spin–orbit coupling": 1.74}, "below_the_conduction_band_eV": {"HSE06": 1.13, "screened hybrid": 1.68, "r²SCAN+rVV10": 1.06, "rev-vdW-DF2": 0.94, "r²SCAN+rVV10 with spin–orbit coupling": 1.06}}, {"transition": "(0/-1)", "caution": "Some of these results are doubtful; see the notes after them.", "from_the_vacuum_eV": {"HSE06": -4.12, "screened hybrid": -4.09, "r²SCAN+rVV10": -4.11, "rev-vdW-DF2": -4.44, "r²SCAN+rVV10 with spin–orbit coupling": -4.11}, "above_the_valence_band_eV": {"HSE06": 2.65, "screened hybrid": 3.25, "r²SCAN+rVV10": 2.38, "rev-vdW-DF2": 2.01, "r²SCAN+rVV10 with spin–orbit coupling": 2.38}, "below_the_conduction_band_eV": {"HSE06": 0.59, "screened hybrid": 1.04, "r²SCAN+rVV10": 0.42, "rev-vdW-DF2": 0.42, "r²SCAN+rVV10 with spin–orbit coupling": 0.42}, "notes_on_the_results": {"caution": ["At the charge -1, r²SCAN+rVV10 has another shape or spin than HSE06, and rev-vdW-DF2 starts from that."]}}], "agreement_of_the_methods": "HSE06, r²SCAN+rVV10 and rev-vdW-DF2 agree on the sign of the formation energy from the elements, and span 0.34 eV, or 16% of the largest. HSE06, screened hybrid, r²SCAN+rVV10 and rev-vdW-DF2 agree on its charge at mid-gap. From the vacuum, the 4 functionals' (+1/0) levels span 0.29 eV, or 9% of HSE06's gap. From the vacuum, the 4 functionals' (0/-1) levels span 0.35 eV, or 11% of HSE06's gap.", "states": [{"charge": 1, "method": "HSE06", "net_spin_μB": 0, "structure": "One Sn lies 0.05 Å inwards from a site of Ga, with 3 S at 2.45 Å and 1 Ga at 2.68 Å.", "Bader_charges_e": ["Sn +1.05"], "one_electron_levels_in_the_gap_eV": {"HSE06": ["2.99 (×2): empty, 48% on Ga, 39% on S, 13% on Sn", "3.11: empty, 45% on Ga, 45% on S, 10% on Sn", "3.20: empty, 48% on S, 45% on Ga, 7% on Sn"], "r²SCAN+rVV10 with spin–orbit coupling": ["2.50 (×2): empty", "2.54 (×2): empty", "2.62 (×2): empty"]}, "charge_correction_eV": 0.79, "nearest_atoms": ["Sn 0.00 0.00 1.16", "S 0.00 2.15 2.33", "S -1.86 -1.08 2.33", "S 1.86 -1.08 2.33", "Ga 0.00 0.00 -1.53"]}, {"charge": 0, "method": "HSE06", "net_spin_μB": 1, "structure": "One Sn lies 0.09 Å inwards and 0.32 Å sideways from a site of Ga, with 3 S at 2.54 (×2) and 2.56 Å and 1 Ga at 2.69 Å.", "largest_moments_μB": ["Sn 0.23", "Ga 0.16", "S 0.12", "S 0.11", "S 0.10"], "Bader_charges_e": ["Sn +0.89"], "one_electron_levels_in_the_gap_eV": {"HSE06": ["1.85: up, filled, 44% on S, 33% on Ga, 23% on Sn", "3.16: up, empty, 54% on Ga, 39% on S, 7% on Sn", "2.79: down, empty, 44% on S, 37% on Ga, 19% on Sn"], "r²SCAN+rVV10 with spin–orbit coupling": ["1.68: filled", "2.34: empty", "2.71: empty"]}, "nearest_atoms": ["Sn 0.00 0.00 1.14", "S 2.00 -1.16 2.25", "S 0.35 2.12 2.49", "S -1.67 -1.37 2.50", "Ga 0.40 -0.23 -1.51", "Ga -3.33 -0.20 1.33", "Ga -1.49 2.99 1.33", "Ga 3.82 -0.15 1.17", "Ga 2.04 -3.23 1.17"], "next_states_found": [{"higher_by_eV": {"HSE06": 0.04}, "net_spin_μB": 1, "structure": "One Sn lies 0.05 Å inwards and 0.17 Å sideways from a site of Ga, with 3 S at 2.51 (×2) and 2.69 Å and 1 Ga at 2.70 Å."}]}, {"charge": -1, "method": "HSE06", "net_spin_μB": 0, "structure": "One Sn lies 0.09 Å inwards and 0.26 Å sideways from a site of Ga, with 2 S at 2.56 Å and 1 Ga at 2.68 Å. From it, that site's other neighbours are 1 S at 3.03 Å. The sheet bends by 0.2 Å across the cell.", "Bader_charges_e": ["Sn +0.78"], "one_electron_levels_in_the_gap_eV": {"HSE06": ["0.10 (×2): filled, 64% on S, 36% on Ga", "1.65: filled, 48% on S, 30% on Ga, 22% on Sn", "3.21: empty, 52% on Ga, 38% on S, 10% on Sn"], "r²SCAN+rVV10 with spin–orbit coupling": ["0.06 (×4): filled", "1.70 (×2): filled"]}, "charge_correction_eV": 0.79, "nearest_atoms": ["Sn 0.00 0.00 1.19", "S 0.27 2.28 2.32", "S 2.11 -0.91 2.32", "Ga 0.55 0.33 -1.41", "S -2.09 -1.20 3.03", "Ga -1.68 -2.88 1.55", "Ga -3.34 -0.01 1.54", "Ga 1.99 3.23 1.11", "Ga 3.79 0.11 1.11", "Ga -1.55 3.23 1.23", "Ga 2.03 -2.96 1.23"], "next_states_found": [{"higher_by_eV": {"HSE06": 0.02}, "net_spin_μB": 0, "structure": "One Sn lies 0.13 Å inwards and 0.52 Å sideways from a site of Ga, with 3 S at 2.64 and 2.67 (×2) Å and 1 Ga at 2.69 Å. The sheet bends by 0.2 Å across the cell."}]}], "run_times": ["r²SCAN+rVV10 single point in our DFT code (48 atoms): 14 s on 4 vCPUs (AMD EPYC).", "r²SCAN+rVV10 rough relaxations of the search, up to eight in turn, in our DFT code, 15 runs (48 atoms): 29 to 1,068 s each on 4 vCPUs (AMD EPYC, Intel Xeon).", "relaxations with a learned potential, and not DFT (48 atoms): 8 s on one shared H100.", "relaxations with the learned potential PET-MAD, and not DFT (48 atoms): 69 s on 16 vCPUs (Intel Xeon).", "r²SCAN+rVV10 single point in our DFT code, 5 runs (144 atoms): 38 to 141 s each on 16 vCPUs (AMD EPYC).", "r²SCAN+rVV10 relaxation in our DFT code, 8 runs (144 atoms): 72 to 343 s each on 16 vCPUs (AMD EPYC, Intel Xeon).", "HSE06 single point in our DFT code (144 atoms): 14 s on one H200.", "HSE06 relaxation in our DFT code, 8 runs (144 atoms): 11 to 27 s each on one H200.", "HSE06 search for a lower electronic state in our DFT code, 3 runs (144 atoms): 30 to 36 s each on one H200.", "r²SCAN+rVV10 search for a lower electronic state in our DFT code, 4 runs (144 atoms): 135 to 236 s each on 16 vCPUs (AMD EPYC).", "screened hybrid single point in our DFT code (144 atoms): 35 s on one H200.", "screened hybrid single point with a search for a lower electronic state in our DFT code, 3 runs (144 atoms): 40 to 90 s each on one H200.", "rev-vdW-DF2 single point in our DFT code (144 atoms): 43 s on 16 vCPUs (AMD EPYC).", "rev-vdW-DF2 relaxation with a search for a lower electronic state in our DFT code, 3 runs (144 atoms): 82 to 221 s each on 16 vCPUs (AMD EPYC).", "r²SCAN+rVV10 spin–orbit single point in our DFT code (144 atoms): 12 s on one H200.", "r²SCAN+rVV10 spin–orbit single point with a search for a lower electronic state in our DFT code, 3 runs (144 atoms): 14 to 29 s each on one H200.", "HSE06 search for a lower electronic state in our DFT code (144 atoms): 2,583 s on 16 vCPUs (Intel Xeon)."]}